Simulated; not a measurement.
{"formula": "KHgAlF6", "space_group": "P-31c", "property": "orbital make-up of the electronic states", "method": {"name": "r²SCAN, with Löwdin's projections of the states", "program": "our DFT code", "known_error": "In our tests on 61 crystals, our DFT code and VASP agreed within 0.05 eV on a centre and 1 point on a share nine times in ten, but another choice of orbitals often changes a share by 10 to 60% of itself, and typically moves a centre by 0.1 eV, or by 0.3 for an early metal's d and 0.7 for a metal's p."}, "notes": ["Our DFT code projects the states on free atoms' orbitals, made orthogonal by Löwdin's method, and our own script averages over energy, so counts and shares are approximate.", "A shell's centre is the mean energy of the middle 80% of its filled states, over all its element's atoms, and its marks are the means around their 10% and 90% points. Its count includes its share of the bonds, so a formally empty shell has one too.", "What a shell has below the lowest energy that is counted, as in the 2s bands of N, O and F, is left out, so its count can be short.", "Energies are from the valence-band top, and states are counted down to −12 eV, or −17 for K 3p and Hg 5d. A shell may have gaps between its marks, so its centre is a mean and needn't be a level. Weight in a distant band can pull a mark far out, and the centre too.", "The shares of the highest filled and the lowest empty state are means over any states that are degenerate with them. Those within 0.3 eV can differ, since a flatter band nearby can outweigh that state.", "These states are calculated without spin–orbit coupling, which would split Hg 5d.", "The remaining notes are on the crystal's structure and ground state.", "The gap of a halide in r²SCAN is typically 25 to 35% too narrow, by our tests.", "With spin–orbit coupling a gap in r²SCAN is usually too narrow, so it needn't be nearer the real one than the gap without."], "caution": "Some of these results are doubtful; see the notes after them.", "values": {"filled_shells": {"K 3p": {"electrons_per_atom": 6.0, "centre_eV": -9.58, "lower_mark_eV": -9.6, "upper_mark_eV": -9.6}, "Hg 5d": {"electrons_per_atom": 9.9, "centre_eV": -3.46, "lower_mark_eV": -4.7, "upper_mark_eV": -0.7}, "Al 3p": {"electrons_per_atom": 0.5, "centre_eV": -3.3, "lower_mark_eV": -4.6, "upper_mark_eV": -1.6}, "F 2p": {"electrons_per_atom": 5.7, "centre_eV": -2.15, "lower_mark_eV": -4.3, "upper_mark_eV": -0.6}}, "shares_within_0.3_eV_of_the_valence_band_top_percent": {"F 2p": 72, "Hg 5d": 26, "the rest": 1}, "shares_within_0.3_eV_of_the_conduction_band_bottom_percent": {"F 2p": 17, "the rest": 82}, "shares_of_the_highest_filled_state_percent": {"F 2p": 72, "Hg 5d": 27, "the rest": 1}, "shares_of_the_lowest_empty_state_percent": {"F 2p": 15, "the rest": 85}}, "structure": {"cell": {"a": 5.629, "c": 10.503}, "sites": [["K", "2b", 0, 0, 0], ["Hg", "2c", "1/3", "2/3", 0.25], ["Al", "2d", "2/3", "1/3", 0.25], ["F", "12i", 0.064, 0.4064, 0.6512]], "relaxed_in": "r²SCAN", "starting_structure": "a calculated one from the Alexandria database"}, "ground_state": {"method": "r²SCAN", "program": "our DFT code", "energy_above_hull_meV_per_atom": 32, "magnetic_order": "none"}, "notes_on_the_results": {"notes": ["The highest energy at which K 3p holds most of the states is −9.55 eV, and the next band begins 4.60 eV above that.", "The rest of the states lies in shells that aren't named, such as most elements' outer s, or in no orbital, as between the atoms. At the conduction-band bottom it is so large that the named shells are a poor description. Most metals' empty p shells aren't projected on, so their neighbours' counts and shares take in part of that weight."]}, "run_times": {"this_property": ["Our DFT code, r²SCAN single point with density of states (18 atoms, 75 k-points, 864-point k-mesh for the density of states): 24 s on 16 vCPUs (Intel Xeon)."]}}